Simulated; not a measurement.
{"formula": "Y4Mo4O11", "space_group": "Pbam", "property": "Bader charges", "method": {"name": "r²SCAN+U (U = 2.7 eV on Mo), with Bader's analysis of the density", "program": "our DFT code", "known_error": "In our tests on over 100 crystals, our DFT code's and VASP's mean charges of an element differed by 0.01 e in the median, and by about 0.3 e at most, in perchlorates, where our DFT code's match a calculation with all the electrons."}, "notes": ["Sites are numbered by element in the order of the structure's list, and are given only where an element's atoms differ by 0.05 e or more.", "A Bader charge is not an oxidation state: in a salt it's usually smaller, and in an alloy it also counts how the atoms share the space.", "Our own script averages the atoms' charges, and gives any maximum of the density on a bond between two like atoms of a non-metal or metalloid to those atoms.", "The remaining notes are on the crystal's structure and ground state.", "The gap in r²SCAN+U may be too narrow, but a U on Mo or W can also open a gap in a crystal that is really a metal.", "r²SCAN+U can choose the wrong magnetic order, or give one to a crystal that really has none."], "caution": "The crystal's structure or ground state is in some doubt; see the notes after the results.", "values": {"mean_charges_e": {"Y": 2.24, "Mo": 1.45, "O": -1.34}, "charges_of_unlike_sites_e": {"Mo1": 1.32, "Mo2": 1.15, "Mo3": 1.66, "O1": -1.45, "O2": -1.27, "O3": -1.29, "O4": -1.26, "O5": -1.28, "O6": -1.44, "O7": -1.32, "O8": -1.34}, "mean_basin_volumes_Å3": {"Y": 12.7, "Mo": 12.7, "O": 13.5}}, "structure": {"cell": {"a": 10.779, "b": 16.025, "c": 5.792}, "sites": [["Y", "4g", 0.0804, 0.0977, 0], ["Y", "4g", 0.1785, 0.7752, 0], ["Y", "4h", 0.1015, 0.2356, 0.5], ["Y", "4h", 0.1112, 0.9207, 0.5], ["Mo", "4g", 0.0995, 0.4276, 0], ["Mo", "4h", 0.0946, 0.4329, 0.5], ["Mo", "8i", 0.1374, 0.5879, 0.2528], ["O", "4e", 0, 0, 0.2524], ["O", "4g", 0.0469, 0.6589, 0], ["O", "4g", 0.2364, 0.5205, 0], ["O", "4h", 0.0407, 0.6579, 0.5], ["O", "4h", 0.2377, 0.5198, 0.5], ["O", "8i", 0.0349, 0.8269, 0.251], ["O", "8i", 0.1946, 0.3593, 0.2585], ["O", "8i", 0.2271, 0.1748, 0.2375]], "relaxed_in": "r²SCAN+U (U = 2.7 eV on Mo)", "starting_structure": "a measured one from the Crystallography Open Database"}, "ground_state": {"method": "r²SCAN+U", "program": "our DFT code", "energy_above_hull_meV_per_atom": 107, "magnetic_order": "antiferromagnetic"}, "notes_on_the_results": {"notes": ["The remaining notes are on the crystal's structure and ground state.", "The lowest calculated mixture of competing phases rests on the fitted energy of Mo, with which that metal's compounds are usually off by 0.1 eV for each of its atoms, and seldom by over 0.3. Alloys and other metal-rich compounds of Mo are left out in r²SCAN+U, and one of them might lower the mixture.", "In its magnetic order, a distortion shifts atoms by up to 0.03 Å, which is averaged out in the structure that is given.", "A U works against bonds between atoms of Mo or W, and favours moments in their place: in our tests with r²SCAN, it removed the pairs of MoO₂'s measured structure, and took the real La₂Mo₂O₇ from 9 to 67 meV per atom above the hull. Here such atoms have moments and lie near enough to bond, so those moments, the structure and any gap may be false, and the crystal may seem more stable than it is."]}, "run_times": {"this_property": ["Our DFT code, r²SCAN+U single point with Bader charges (76 atoms, 40 k-points, spin-polarised): 11 min on 16 vCPUs (AMD EPYC)."]}}